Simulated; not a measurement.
{"formula": "Lu3AlO6", "space_group": "R-3", "property": "phonon spectrum", "method": {"name": "harmonic phonons by finite displacements in r²SCAN", "program": "The DFT code for the forces and phonopy 4.13 for the interpolation, with our own scripts for the force constants and sums", "known_error": "In our tests of r²SCAN on insulators without moments, the highest optical frequency at Γ, without any longitudinal shift, was typically 1.3% from the measured one (91 crystals) and the entropy at 298 K 1.2% (62), with nine in ten within about 6 and 4%, but one soft polar mode was 30% too low."}, "notes": ["The force constants are from frozen waves at 4 distinct wavevectors, on a superlattice that is at least 12 Å across.", "The LO–TO splitting is from Born charges and ε∞ found by perturbation theory with r²SCAN.", "The optical frequencies at Γ are without the shift of the longitudinal modes.", "The sums over the modes are given whether or not the crystal survives to each temperature, and leave out anharmonicity and thermal expansion.", "An instability between the calculated wavevectors could be missed, as could a weak one to a uniform strain.", "The Debye temperature is that of a Debye spectrum with the same mean frequency, and can lie far from the usual one, which rests on the sound waves.", "The dispersion's lines are in the reciprocal axes of the conventional cell, and run from Γ up to the wave that doubles the primitive cell. A point with * is interpolated, which is least sure for the lowest branches, and can make a real mode imaginary. At ζ = 0 the longitudinal modes have their shift for that direction.", "Wavevectors q are in the reciprocal axes of the conventional cell.", "The remaining notes are on the crystal's structure and ground state.", "The gap in r²SCAN is typically 20 to 30% too narrow, by our tests."], "structure": {"cell": {"a": 9.06, "c": 10.428}, "sites": [["Lu", "18f", 0.0418, 0.2679, 0.2034], ["Al", "3a", 0, 0, 0], ["Al", "3b", 0, 0, 0.5], ["O", "18f", 0.0274, 0.1818, 0.8888], ["O", "18f", 0.0272, 0.1975, 0.4028]], "relaxed_in": "r²SCAN", "starting_structure": "a calculated one from the Materials Project"}, "values": {"has_imaginary_modes": false, "highest_frequency_cm-1": 678, "optical_frequencies_at_gamma_cm-1": [96, 96, 104, 115, 128, 128, 135, 148, 148, 157, 157, 163, 186, 205, 205, 279, 281, 281, 289, 289, 290, 319, 319, 330, 339, 339, 357, 357, 397, 402, 402, 418, 418, 422, 423, 424, 424, 434, 443, 447, 452, 472, 472, 480, 480, 513, 525, 525, 556, 556, 596, 596, 613, 632, 632, 649, 665], "highest_longitudinal_frequency_at_gamma_cm-1": 676, "frequencies_at_zone_boundary_cm-1": {"q = (1/2, 0, 1/2)": [68, 75, 76, 86, 110, 113, 117, 120, 130, 134, 137, 140, 144, 149, 169, 169, 195, 202, 272, 280, 281, 291, 301, 307, 314, 315, 322, 339, 340, 349, 381, 382, 397, 402, 407, 407, 421, 426, 427, 436, 445, 447, 452, 471, 478, 486, 495, 501, 518, 539, 552, 556, 595, 602, 621, 622, 632, 641, 670, 673], "q = (0, 0, 3/2)": [80, 80, 88, 88, 111, 116, 119, 119, 125, 134, 134, 153, 153, 161, 168, 180, 180, 188, 267, 281, 281, 290, 290, 303, 306, 306, 308, 336, 336, 367, 367, 372, 374, 374, 389, 389, 397, 431, 431, 446, 453, 453, 459, 471, 473, 487, 487, 540, 540, 545, 554, 571, 571, 608, 627, 627, 630, 630, 677, 678], "q = (0, 1/2, 1)": [83, 85, 95, 99, 103, 104, 108, 111, 127, 132, 139, 145, 154, 161, 166, 174, 186, 192, 263, 271, 282, 289, 298, 300, 311, 317, 328, 334, 343, 353, 366, 371, 386, 395, 397, 408, 421, 421, 433, 438, 445, 461, 463, 464, 467, 490, 491, 502, 539, 544, 560, 574, 584, 592, 597, 614, 643, 664, 665, 677]}, "dispersion_cm-1": {"(ζ, 0, 0)": {"ζ = 0": [0, 0, 0, 96, 96, 104, 115, 128, 128, 135, 148, 148, 157, 157, 163, 186, 205, 205, 279, 281, 281, 289, 290, 311, 319, 330, 332, 339, 339, 357, 372, 397, 402, 410, 418, 418, 422, 423, 424, 434, 443, 447, 452, 454, 472, 472, 480, 513, 525, 525, 555, 556, 596, 596, 613, 625, 632, 649, 665, 676], "ζ = 3/4*": [77, 82, 84, 97, 101, 111, 120, 120, 126, 133, 141, 143, 150, 155, 162, 176, 188, 194, 269, 277, 288, 292, 294, 300, 307, 315, 324, 328, 336, 363, 364, 378, 388, 391, 393, 402, 408, 430, 438, 444, 452, 456, 461, 464, 470, 484, 495, 500, 525, 542, 563, 574, 587, 597, 611, 628, 629, 645, 673, 677], "ζ = 3/2": [83, 85, 95, 99, 103, 104, 108, 111, 127, 132, 139, 145, 154, 161, 166, 174, 186, 192, 263, 271, 282, 289, 298, 300, 311, 317, 328, 334, 343, 353, 366, 371, 386, 395, 397, 408, 421, 421, 433, 438, 445, 461, 463, 464, 467, 490, 491, 502, 539, 544, 560, 574, 584, 592, 597, 614, 643, 664, 665, 677]}, "(ζ, ζ, 0)": {"ζ = 0": [0, 0, 0, 96, 96, 104, 115, 128, 128, 135, 148, 148, 157, 157, 163, 186, 205, 205, 279, 281, 281, 289, 290, 311, 319, 330, 332, 339, 339, 357, 372, 397, 402, 410, 418, 418, 422, 423, 424, 434, 443, 447, 452, 454, 472, 472, 480, 513, 525, 525, 555, 556, 596, 596, 613, 625, 632, 649, 665, 676], "ζ = 1/3*": [64, 76, 94, 99, 100, 108, 113, 118, 127, 135, 136, 140, 149, 156, 165, 182, 187, 196, 267, 274, 287, 292, 299, 302, 308, 321, 326, 332, 343, 357, 368, 376, 386, 393, 404, 412, 419, 426, 430, 440, 446, 455, 459, 463, 470, 480, 496, 512, 524, 543, 557, 562, 588, 597, 609, 613, 638, 658, 667, 677], "ζ = 1/2": [83, 85, 95, 99, 103, 104, 108, 111, 127, 132, 139, 145, 154, 161, 166, 174, 186, 192, 263, 271, 282, 289, 298, 300, 311, 317, 328, 334, 343, 353, 366, 371, 386, 395, 397, 408, 421, 421, 433, 438, 445, 461, 463, 464, 467, 490, 491, 502, 539, 544, 560, 574, 584, 592, 597, 614, 643, 664, 665, 677]}, "(0, 0, ζ)": {"ζ = 0": [0, 0, 0, 96, 96, 105, 115, 128, 128, 135, 148, 148, 157, 157, 164, 186, 205, 205, 281, 281, 289, 289, 290, 311, 319, 319, 330, 339, 339, 357, 357, 402, 402, 411, 418, 418, 422, 424, 424, 425, 434, 443, 447, 472, 472, 480, 480, 510, 525, 525, 556, 556, 596, 596, 604, 632, 632, 649, 665, 674], "ζ = 3/4*": [61, 61, 100, 100, 102, 108, 123, 123, 124, 132, 132, 138, 152, 152, 158, 187, 193, 193, 280, 280, 287, 297, 298, 298, 310, 310, 321, 328, 328, 364, 364, 391, 395, 395, 398, 398, 411, 439, 439, 441, 448, 458, 458, 462, 468, 489, 489, 495, 525, 525, 564, 564, 600, 618, 622, 622, 624, 624, 672, 677], "ζ = 3/2": [80, 80, 88, 88, 111, 116, 119, 119, 125, 134, 134, 153, 153, 161, 168, 180, 180, 188, 267, 281, 281, 290, 290, 303, 306, 306, 308, 336, 336, 367, 367, 372, 374, 374, 389, 389, 397, 431, 431, 446, 453, 453, 459, 471, 473, 487, 487, 540, 540, 545, 554, 571, 571, 608, 627, 627, 630, 630, 677, 678]}}, "density_of_states": {"bin_width_cm-1": 40, "percent_of_modes": [0, 3, 10, 11, 6, 0, 3, 10, 6, 8, 9, 9, 5, 5, 4, 6, 5]}, "mean_frequency_cm-1": 352, "mean_frequency_by_element_cm-1": {"Lu": 148, "Al": 389, "O": 447}, "debye_temperature_of_the_mean_frequency_K": 675, "widest_gap_cm-1": 57, "branch_groups": [{"branches": 18, "range_cm-1": [0, 205], "kinetic_energy_percent": {"Lu": 93}}, {"branches": 42, "range_cm-1": [262, 678], "kinetic_energy_percent": {"O": 83, "Al": 13}}], "zero_point_energy_meV_per_atom": 65.4, "vibrational_free_energy_meV_per_atom": {"50 K": 65, "100 K": 64, "200 K": 55, "298 K": 39, "600 K": -47, "1000 K": -217}, "vibrational_entropy_J_per_K_mol_atoms": {"50 K": 1.3, "100 K": 4.7, "200 K": 12.4, "298 K": 19.3, "600 K": 34.3, "1000 K": 46.5}, "isochoric_heat_capacity_J_per_K_mol_atoms": {"50 K": 2.9, "100 K": 7.5, "200 K": 15.1, "298 K": 19.2, "600 K": 23.2, "1000 K": 24.3}, "isochoric_specific_heat_at_298_K_J_per_g_K": 0.296, "mean_on_site_force_constant_N_per_m": {"Lu": 289, "Al": 262, "O": 205}, "rms_displacement_along_one_axis_at_298_K_Å": {"Lu": 0.059, "Al": 0.062, "O": 0.07}, "rms_displacement_along_one_axis_at_0_K_Å": {"Lu": 0.028, "Al": 0.043, "O": 0.052}, "rms_displacement_by_axis_at_298_K_Å": {"Lu": {"c": 0.062, "perpendicular to c": 0.057}, "Al": {"c": 0.065, "perpendicular to c": 0.061}, "O": {"c": 0.074, "perpendicular to c": 0.069}}}, "ground_state": {"method": "r²SCAN", "program": "dft", "energy_above_hull_meV_per_atom": 33, "magnetic_order": "none"}, "notes_on_the_results": {"notes": ["The zone's boundary is listed only where a wave doubles the cell. The softest mode there has 88% of its kinetic energy on Lu."]}, "run_times": {"this_property": ["r²SCAN single point (20 atoms, 4×4×4 k-mesh): 15 s on 4 vCPUs (AMD EPYC).", "r²SCAN single point, 95 runs: from 13 s (20 atoms, 4×4×4 k-mesh) to 2.2 min (40 atoms, 32 k-points) on 16 vCPUs, summing to 50 min.", "r²SCAN DFPT permittivity and Born charges with their ground state (20 atoms, 54 k-points, further k-points of its own for the field's response): 21 s on 4 vCPUs (AMD EPYC 9R45).", "phonopy, phonon spectrum and thermal properties from given force constants (20 atoms): 9 s on 4 vCPUs (Intel Xeon).", "phonopy, phonon density of states from given force constants (20 atoms): 3 s on 4 vCPUs (Intel Xeon).", "phonopy, phonon dispersion from given force constants (20 atoms): 1 s on 4 vCPUs (Intel Xeon).", "Together these used 13 vCPU-hours."]}}